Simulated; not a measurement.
{"formula": "MgPdInSn", "space_group": "P3m1", "property": "Bader charges", "method": {"name": "r²SCAN, with Bader's analysis of the density", "program": "our DFT code", "known_error": "In our tests on over 100 crystals, our DFT code's and VASP's mean charges of an element differed by 0.01 e in the median, and by about 0.3 e at most, in perchlorates, where our DFT code's match a calculation with all the electrons."}, "notes": ["A Bader charge is not an oxidation state: in a salt it's usually smaller, and in an alloy it also counts how the atoms share the space.", "Our own script averages the atoms' charges, and gives any maximum of the density on a bond between two like atoms of a non-metal or metalloid to those atoms.", "Electrons between the atoms, as in an electride, count as an atom's unless the density has a maximum there.", "The values leave out spin–orbit coupling.", "The remaining notes are on the crystal's structure and ground state.", "r²SCAN puts grey tin, the reference for Sn, about 0.1 eV per atom too far below white tin, the metal (against the real difference in Mehl et al., arXiv:2010.07168). So a metal's formation energy can be about 0.1 eV too high for each Sn atom, as our fit to measured intermetallics also finds, with a wide scatter. That changes its energy above the hull only where elemental Sn is a competing phase."], "structure": {"cell": {"a": 4.434, "c": 5.403}, "sites": [["Mg", "1a", 0, 0, 0], ["Pd", "1b", "1/3", "2/3", 0.15], ["In", "1b", "1/3", "2/3", 0.6555], ["Sn", "1c", "2/3", "1/3", 0.3425]], "relaxed_in": "r²SCAN", "starting_structure": "a calculated one from the Alexandria database"}, "values": {"mean_charges_e": {"Mg": 1.53, "Pd": -1.4, "In": -0.03, "Sn": -0.1}, "mean_basin_volumes_Å3": {"Mg": 7.6, "Pd": 26.6, "In": 29.3, "Sn": 28.5}}, "ground_state": {"method": "r²SCAN", "program": "our DFT code", "energy_above_hull_meV_per_atom": 74, "magnetic_order": "none"}, "run_times": {"this_property": ["Our DFT code, r²SCAN single point with Bader charges (4 atoms, 2,250 k-points): 31 s on 4 vCPUs (AMD EPYC)."]}}